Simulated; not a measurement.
{"formula": "Li2NpSe3", "space_group": "Cmmm", "property": "relaxed structure and formation energy", "method": {"name": "r²SCAN", "program": "dft", "known_error": "On compounds of Pa to Cm in our tests, with or without rVV10, it missed over 50 measured formation enthalpies by 0.07 to 0.08 eV per atom and 147 volumes by 2.2% on average."}, "notes": ["A learned potential took the relaxation's first steps, and DFT finished it. No distortion of lower symmetry was looked for, except any that an order of spins or orbitals brings, so the crystal may be unstable against one.", "The values with spin–orbit coupling rest on a further run, with no atom moved and the spins started along c. All the others leave it out. With Pa to Cm we haven't tested the coupling's effect on the formation energy against measurement, and it can differ much between functionals and between programs.", "The hull is built from a list of measured and predicted phases of these elements, in the same method. Most of those were relaxed by a learned potential and then loosely by DFT, which in a few left the potential's cell as it was.", "In our tests the cohesive energies of Th to Cm missed by up to 1 eV per atom.", "A label such as Se1 counts that element's sites, in the structure's order.", "The formation energy is relative to bcc Li, α-Np and trigonal Se.", "A partly filled 5f shell has several states in r²SCAN, and a calculation can end in one that is up to 0.1 eV per atom above the lowest, with another gap and another ranking of the magnetic orders.", "The moments on neptunium are the spins alone, without the orbital moment, which opposes the spin and is usually as large or larger. The real moments on neptunium, and their order, may be quite different, or they may vanish.", "Neptunium has no stable isotope, so this crystal is radioactive.", "r²SCAN can choose the wrong magnetic order, or give one to a crystal that really has none."], "structure": {"cell": {"a": 5.666, "b": 12.508, "c": 4.189}, "sites": [["Li", "4i", 0, 0.1388, 0], ["Np", "2c", 0.5, 0, 0.5], ["Se", "2d", 0, 0, 0.5], ["Se", "4i", 0, 0.3502, 0]], "relaxed_in": "r²SCAN", "before_relaxation": {"source": "a calculated one, made by putting other elements into a structure from the Materials Project or the Crystallography Open Database and relaxing it with the learned potential PET-OMat", "space_group": "Cmmm", "cell": {"a": 5.676, "b": 12.419, "c": 4.173}, "sites": [["Li", "4i", 0, 0.136, 0], ["Np", "2c", 0.5, 0, 0.5], ["Se", "2d", 0, 0, 0.5], ["Se", "4i", 0, 0.3494, 0]]}}, "values": {"formation_energy_eV_per_atom": -1.549, "energy_above_hull_meV_per_atom": 14, "cohesive_energy_eV_per_atom": 4.07, "band_gap_eV": 0.7, "gap_is_direct": false, "least_direct_gap_eV": 0.73, "density_g_per_cm3": 5.46, "volume_Å3_per_atom": 24.74, "magnetic_order": "antiferromagnetic", "kind_of_order_is_decided_in_this_method": true, "net_moment_μB_per_formula_unit": 0.0, "formation_energy_with_spin_orbit_eV_per_atom": -1.544, "band_gap_with_spin_orbit_eV": 0.69, "dimensions_of_bonding": 3, "is_polar": false, "nearest_neighbours_Å": {"Li–Se": 2.64, "Np–Se": 2.81}, "neighbours": {"Li": "5 Se (1 at 2.64, 2 at 2.72 and 2 at 2.84 Å) [distorted LiSe₅ trigonal bipyramid]", "Np": "6 Se (4 at 2.81 and 2 at 2.83 Å) [NpSe₆ octahedron, angles 84 to 96°]", "Se1": "4 Li at 2.72 Å and 2 Np at 2.83 Å", "Se2": "3 Li (1 at 2.64 and 2 at 2.84 Å) and 2 Np at 2.81 Å"}, "shortest_distances_of_other_pairs_Å": {"Li–Li": 3.47, "Li–Np": 3.93}, "lowest_mixture_of_other_formulas": [{"formula": "Li2Se", "space_group": "Fm-3m", "share_of_atoms": 0.5, "formation_energy_eV_per_atom": -1.429, "structure_is_from": "the Materials Project"}, {"formula": "NpSe2", "space_group": "Pbcm", "share_of_atoms": 0.5, "formation_energy_eV_per_atom": -1.69, "structure_is_by_analogy": true}], "energy_above_that_mixture_meV_per_atom": 11}, "notes_on_the_results": {"notes": ["Through its 5 Se, Li shares edges with 3 Li and 4 Np, and corners with 6 Li (Li–Se–Li 101 to 180°) and 2 Np. Through its 6 Se, Np shares edges with 8 Li and 2 Np, and corners with 4 Li and 2 Np (Np–Se–Np 180°).", "The crystal lies 14 meV per atom above another structure of this formula, one from Alexandria in space group Fddd. That structure has a formation energy of −1.563 eV per atom and 22.9 Å³ per atom, and is listed with 24 atoms in its primitive cell. On its own mesh of k-points, that structure's gap is 1.1 eV in r²SCAN (a full calculation may find another magnetic order, and a gap that differs by about 1 eV).", "Its gap is called direct or indirect in the zone of the magnetic cell, which is twice as large as the crystal's primitive cell and folds its bands. r²SCAN puts the filled 5f levels of neptunium too high and the empty ones too low, so the real gap may be much wider than r²SCAN's."]}, "run_times": {"relaxation_and_ground_state": ["r²SCAN single point, 4 runs (6 atoms, spin-polarised): from 17 s (64 k-points) to 98 s (576 k-points) on 4 vCPUs, summing to 3.7 min.", "r²SCAN single point, 6 runs (12 atoms, spin-polarised): from 15 s to 65 s (both of those: 168 k-points, light settings) on 16 vCPUs (AMD EPYC), summing to 3.5 min.", "r²SCAN relaxation, 2 runs (spin-polarised): 47 s (6 atoms, 280 k-points, 6 steps) and 68 s (12 atoms, 72 k-points, 5 steps) on 16 vCPUs (AMD EPYC).", "r²SCAN single point with band energies, 3 runs (12 atoms, 140 k-points, spin-polarised): from 51 s (bands at 39 k-points) to 74 s (bands at 152 k-points) on 16 vCPUs (AMD EPYC), summing to 2.9 min.", "r²SCAN single point with band energies (12 atoms, 36 k-points, bands at 14 k-points, spin-polarised): 80 s on 4 vCPUs (AMD EPYC).", "r²SCAN+SOC single point with band energies (12 atoms, 36 k-points, bands at 14 k-points): 5.7 min on 16 vCPUs (AMD EPYC).", "Together these used 4.1 vCPU-hours."]}}